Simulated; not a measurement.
{"formula": "BaSrPt", "space_group": "P3m1", "property": "relaxed structure and formation energy", "method": {"name": "r²SCAN+rVV10", "program": "our DFT code", "known_error": "On layered crystals in our tests, it missed measured formation enthalpies by 0.08 eV per atom and volumes by 1.9% on average. Its competing phases and elements may have used any of our builds. Put on one zero, their energies agreed within 0.13 meV per atom in nine of ten, but about one magnetic run in fifty ended in another state."}, "notes": ["A learned potential took the relaxation's first steps, and DFT finished it. No distortion of lower symmetry was looked for, except any that an order of spins or orbitals brings, so the crystal may be unstable against one.", "The values with spin–orbit coupling rest on a further run, with no atom moved. All the others leave it out. In our tests on six compounds, our DFT code and VASP differed by 0.01 eV per atom on average in the coupling's effect on the formation energy.", "The hull is built from a list of measured and predicted phases of these elements, in the same method. Most of those were relaxed by a learned potential and then loosely by DFT, which in a few left the potential's cell as it was.", "In our tests the cohesive energies of 22 transition metals missed by 0.4 eV per atom on average, and a compound carries its elements' errors in proportion.", "The states at the Fermi level are averaged over about 0.1 eV.", "The formation energy is relative to bcc Ba, fcc Sr (ferromagnetic in r²SCAN+rVV10, unlike the real metal; the moments lower that metal by about 8 meV per Sr atom) and fcc Pt."], "values": {"formation_energy_eV_per_atom": -0.637, "energy_above_hull_meV_per_atom": 35, "cohesive_energy_eV_per_atom": 4.07, "band_gap_eV": 0.0, "states_at_fermi_level_per_eV_per_atom": 0.38, "unenhanced_sommerfeld_coefficient_mJ_per_K2_per_mol_of_atoms": 0.9, "density_g_per_cm3": 5.62, "volume_Å3_per_atom": 41.4, "magnetic_order": "none", "formation_energy_with_spin_orbit_eV_per_atom": -0.585, "band_gap_with_spin_orbit_eV": 0.0, "states_at_fermi_level_with_spin_orbit_per_eV_per_atom": 0.37, "dimensions_of_bonding": 2, "is_polar": true, "nearest_neighbours_Å": {"Sr–Pt": 3.02, "Ba–Pt": 3.08}, "neighbours": {"Ba": "3 Pt at 3.08 Å", "Sr": "3 Pt at 3.02 Å", "Pt": "3 Sr at 3.02 Å and 3 Ba at 3.08 Å"}, "lowest_mixture_of_other_formulas": [{"formula": "Ba2Pt", "space_group": "R-3m", "share_of_atoms": 0.5, "formation_energy_eV_per_atom": -0.668, "structure_is_from": "Alexandria"}, {"formula": "Sr7Pt3", "space_group": "Pnma", "share_of_atoms": 0.333, "formation_energy_eV_per_atom": -0.628, "structure_is_from": "the Materials Project"}, {"formula": "Sr3Pt2", "space_group": "R-3", "share_of_atoms": 0.167, "formation_energy_eV_per_atom": -0.769, "structure_is_from": "the Materials Project"}], "energy_above_that_mixture_meV_per_atom": 35}, "structure": {"cell": {"a": 4.439, "c": 7.279}, "sites": [["Ba", "1a", 0, 0, 0], ["Sr", "1b", "1/3", "2/3", 0.4538], ["Pt", "1c", "2/3", "1/3", 0.2338]], "relaxed_in": "r²SCAN+rVV10", "before_relaxation": {"source": "a calculated one from the Alexandria database", "space_group": "P3m1", "cell": {"a": 4.53, "c": 7.218}, "sites": [["Ba", "1a", 0, 0, 0], ["Sr", "1b", "1/3", "2/3", 0.4557], ["Pt", "1c", "2/3", "1/3", 0.2395]]}}, "notes_on_the_results": {"notes": ["The strongest bonds, judged by their lengths, form layers, and the shortest contact between those is Ba–Sr at 4.73 Å.", "Another structure of this formula, one from Alexandria in space group C2/m, lies 2 meV per atom below the crystal, which counts as a tie, and has nearly the same volume.", "No lower state came from starting with parallel spins."]}, "run_times": {"relaxation_and_ground_state": ["The learned potential PET-MAD, first guess at the structure, which DFT may not use (3 atoms): 17 s on 4 vCPUs (AMD EPYC).", "Our DFT code, r²SCAN+rVV10 single point, 4 runs (3 atoms): from 7 s (288 k-points, light settings) to 20 s (75 k-points, spin-polarised) on 4 vCPUs (AMD EPYC), summing to 51 s.", "Our DFT code, r²SCAN+rVV10 relaxation (3 atoms, 375 k-points, 5 steps): 14 s on 4 vCPUs (AMD EPYC).", "Our DFT code, r²SCAN+rVV10 relaxation (3 atoms, 2,025 k-points, 5 steps): 18 s on 16 vCPUs (AMD EPYC).", "Our DFT code, r²SCAN+rVV10 single point with band energies (3 atoms, 450 k-points, bands at 237 k-points): 21 s on 4 vCPUs (AMD EPYC).", "Our DFT code, r²SCAN+rVV10 single point with density of states (3 atoms, 1,352 k-points): 28 s on 4 vCPUs (AMD EPYC).", "Our DFT code, r²SCAN+rVV10+SOC single point with density of states (3 atoms, 1,352 k-points): 20 s on 16 vCPUs (AMD EPYC).", "Together these used 19 vCPU-minutes."]}}